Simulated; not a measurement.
{"formula": "GdMoO4Cl", "space_group": "C2/m", "property": "surface energy and band edges", "of": {"face": "(0 0 1)", "termination": "Cl, with Gd at 2.30 Å, 2 O at 2.56 Å, O at 2.90 Å and Mo at 3.32 Å beneath it as cut"}, "method": {"name": "r²SCAN on a slab, with HSE06 for the band edges that are marked so", "program": "dft", "known_error": "Magnets with a gap are untested, and on ten faces of other crystals ionisation energies were on average 0.8 eV too low in r²SCAN and 0.4 eV off in HSE06, and up to 1.7 and 1.1 too low."}, "notes": ["The slab was started in the crystal's magnetic order, and no other was tried at the face.", "The band edges are the crystal's own, and leave out the face's states in the gap.", "The moments are sizes, for each element's outermost atoms, however deep those lie. Each is within a sphere whose radius is about 0.4 of its atom's shortest bond, so a change in that bond at the face changes the value by that alone.", "The cut isn't flat, but goes round some atoms.", "The cut breaks 10.6 Gd–O (2.61 Å) and 5.3 Gd–Cl (2.78 Å) bonds per nm², for the two new faces together.", "The slab's atoms weren't shaken in DFT, so any distortion that orders the orbitals at the face may have been missed. In our tests with a U on six faces whose ions have a choice of orbitals, shaking lowered two surface energies, by 12 and 23%.", "The slab is bare and stoichiometric. A learned potential (PET-OMat, with Tb for Gd) chose its cut and starting positions, from which r²SCAN relaxed it, with its middle held. A reconstruction may have been missed.", "The remaining notes are on the crystal's structure and ground state.", "In a wide-gap oxide of Ti, V, Nb, Ta, Mo or W, the gap in r²SCAN is typically 0 to 15% below the measured edge of absorption, by our tests.", "r²SCAN can choose the wrong magnetic order, or give one to a crystal that really has none."], "caution": "The crystal's structure or ground state is in some doubt; see the notes after the results.", "values": {"surface_energy_J_per_m2": 0.47, "ionisation_energy_eV": 8.72, "electron_affinity_eV": 5.65, "ionisation_energy_hse06_eV": 9.34, "electron_affinity_hse06_eV": 5.42, "gap_at_face_eV": 2.55, "filled_surface_states_above_valence_top_eV": 0.52, "tensile_surface_stress_averaged_over_directions_N_per_m": 0.2, "outer_atoms_move_out_from_slab_middle_A": {"Cl": -0.63}, "moment_within_spheres_of_topmost_atoms_μB": {"Gd": 6.85}, "their_moment_within_spheres_in_the_crystal_μB": {"Gd": 6.88}}, "structure": {"cell": {"a": 10.321, "b": 7.327, "c": 6.891, "beta": 107.05}, "sites": [["Gd", "4i", 0.2225, 0, 0.113], ["Mo", "4i", 0.3627, 0, 0.7324], ["O", "4i", 0.2951, 0, 0.4693], ["O", "4i", 0.4602, 0, 0.203], ["O", "8j", 0.1978, 0.3124, 0.1526], ["Cl", "4i", 0.0105, 0, 0.7632]], "relaxed_in": "r²SCAN", "starting_structure": "a calculated one from the Materials Project", "slab": {"atoms": 42, "thickness_A": 19.8, "surface_cell": {"a": 6.33, "b": 6.33, "gamma": 109.3}}}, "ground_state": {"method": "r²SCAN", "program": "dft", "energy_above_hull_meV_per_atom": 0, "magnetic_order": "antiferromagnetic", "kind_of_order_is_decided_in_this_method": false}, "notes_on_the_results": {"notes": ["Another cut of this face gives 0.34 J/m².", "The remaining notes are on the crystal's structure and ground state.", "The magnetic order is undecided, since the lowest states are too close to rank with confidence.", "The gap depends on the order: in r²SCAN and on the same k-points, another state, with a net moment of 7.0 μB per formula unit, has a gap that is 0.07 eV narrower."]}, "run_times": {"this_property": ["The learned potential PET-OMat, first guess at the structure, which DFT may not use (14 atoms): 11 s on 4 vCPUs (AMD EPYC).", "The learned potential PET-OMat, screening and relaxations of candidate slabs, 3 runs (at most 96 atoms): from 2.2 min (1 face) to 9.4 min (13 faces) on 16 vCPUs (AMD EPYC), summing to 14 min.", "r²SCAN relaxation in a fixed cell, 8 runs (9 k-points, spin-polarised, cell with vacuum): from 39 s (28 atoms, 6 steps) to 2.5 min (70 atoms, 9 steps) on 16 vCPUs (AMD EPYC), summing to 9.3 min.", "r²SCAN single point, 10 runs (spin-polarised, cell with vacuum): from 19 s (28 atoms, 4 k-points) to 62 s (70 atoms, 9 k-points) on 16 vCPUs (AMD EPYC), summing to 6.0 min.", "r²SCAN single point, 5 runs (spin-polarised): from 24 s (14 atoms, 4×4×4 k-mesh) to 42 s (14 atoms, 60 k-points) on 4 vCPUs (AMD EPYC), summing to 2.8 min.", "r²SCAN single point with band energies, 4 runs (spin-polarised, cell with vacuum): from 64 s (42 atoms, 16 k-points, bands at 13 k-points) to 2.5 min (70 atoms, 9 k-points, bands at 16 k-points) on 16 vCPUs (AMD EPYC), summing to 6.6 min.", "r²SCAN single point with band energies, 2 runs (14 atoms, bands at 1 k-point, spin-polarised): 13 s (3×3×3 k-mesh) and 14 s (30 k-points) on 4 vCPUs (AMD EPYC).", "HSE06 single point with band energies (14 atoms, 3×3×3 k-mesh, bands at 5 k-points, spin-polarised): 41 s on 16 vCPUs (AMD EPYC).", "HSE06 single point, 4 runs (4 k-points, spin-polarised, cell with vacuum): from 48 s (28 atoms) to 77 s (42 atoms) on 16 vCPUs (AMD EPYC), summing to 4.4 min.", "Together these used 11 vCPU-hours.", "These runs were for 4 cuts of its faces together."]}}